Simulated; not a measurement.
{"material": "amorphous Sc₀.₉La₀.₁O₁.₅ on GaN", "family": "amorphous insulators on GaN and silicon carbide", "design": {"channel": "GaN", "host": "Sc", "guest": "La", "share": 0.1, "nitrogen": 0}, "what": "one periodic stack of amorphous Sc₀.₉La₀.₁O₁.₅ and GaN(0001), with two interfaces", "formula": "Ga120La4Sc40H18N120O75", "method": "Quenched from the melt with the learned potential PET-MAD, and partly relaxed in r²SCAN with the channel's inner planes held. The barriers use this stack's line-up, HSE06 edges for the channel, and dielectric-dependent PBE0 edges for the vibrating glass. The channel is two mirrored halves, whose backs are capped with hydrogen and face each other across a gap.", "check_against_measurements": {"summary": "Barriers for holes were compared with 18 photoemission values from three groups, mostly of simple oxides on GaN. A change of insulator within one group's values was 0.63 eV off, against 1.03 eV for predicting no change, but among the metal oxides alone it was hardly better than predicting no change. Barriers for electrons failed the same check (1.6 eV off, no better than no change), and oxynitrides, the interface's own dipole and the other properties are unchecked.", "properties": {"barrier for holes": {"bar": "missed, with an error in a change of 0.63 eV, where 0.5 was allowed and predicting no change gives 1.03", "least_change_taken_as_resolved": "0.65 eV"}}, "failed": {"barrier for electrons": "an error in a change of 1.63 eV, against a bar of 0.50 and 1.60 for predicting no change"}}, "known_limit": "Against 12 measured cases on GaN and SiC, ten of this method's conduction edges were within about 0.8 eV, as often high as low. MgO's was about 3 eV too low, and that of an oxide of Al and Ti 1.5 eV too high. So a change in the barrier for electrons between insulators was no better than predicting none.", "caveats": ["By our own rule, a cell is partly crystallised if its cations' strongest Bragg peak is over half a perfect crystal's. Glassy ones have 0.15 to 0.4 of it, and some lie between.", "The hybrid's gaps of these glasses can miss those of real films by about 2 eV either way. Silica's is 9.9 eV against a measured 8.9 (Afanas'ev and Stesmans, 2000), and MgO's barriers on GaN are 2.3 eV for holes and 0.1 for electrons, against a measured 1.2 and 2.8 (Supardan and colleagues, 2019)."], "quench_ps": 13.8, "partly_crystallised": false, "strongest_bragg_peak_of_the_cations": 0.304, "barriers_ev": {"electrons": 1.523, "holes": 1.202}, "r2scan_gap_at_one_k_point_ev": 2.204, "largest_force_left_ev_angstrom": 0.189, "structure_from_learned_potential": {"lattice_angstrom": [[9.567, 5.524, 0.0], [-9.567, 5.524, 0.0], [0.0, 0.0, 46.599]], "sites_fractional": [["Ga", 0.9975, 0.4997, 0.6014], ["Ga", 0.1662, 0.8292, 0.6], ["Ga", 0.0019, 0.0016, 0.6014], ["Ga", 0.1658, 0.3335, 0.6007], ["Ga", 0.3331, 0.6641, 0.6014], ["Ga", 0.3355, 0.1668, 0.6004], ["Ga", 0.4984, 0.4967, 0.604], ["Ga", 0.666, 0.8332, 0.6023], ["Ga", 0.4986, 0.9986, 0.6018], ["Ga", 0.6648, 0.3337, 0.6037], ["Ga", 0.834, 0.6739, 0.6032], ["Ga", 0.8306, 0.1657, 0.601], ["N", 0.166, 0.6628, 0.5877], ["N", 0.3328, 0.9977, 0.5876], ["N", 0.1677, 0.1674, 0.588], ["N", 0.3349, 0.4993, 0.5882], ["N", 0.4993, 0.8318, 0.5882], ["N", 0.5015, 0.3342, 0.5883], ["N", 0.6633, 0.6648, 0.5892], ["N", 0.8336, 0.9995, 0.5885], ["N", 0.6643, 0.1681, 0.5883], ["N", 0.8308, 0.5027, 0.5898], ["N", 0.001, 0.8342, 0.5877], ["N", 0.9977, 0.3332, 0.5877], ["Ga", 0.1668, 0.6659, 0.5459], ["Ga", 0.3337, 0.9997, 0.546], ["Ga", 0.1668, 0.1667, 0.5461], ["Ga", 0.3343, 0.5001, 0.5464], ["Ga", 0.5001, 0.8332, 0.5464], ["Ga", 0.5009, 0.3341, 0.5465], ["Ga", 0.6658, 0.666, 0.547], ["Ga", 0.8332, 0.9998, 0.5464], ["Ga", 0.6662, 0.1673, 0.5465], ["Ga", 0.8325, 0.5003, 0.5471], ["Ga", 0.9997, 0.8331, 0.5461], ["Ga", 0.9997, 0.3334, 0.5461], ["N", 0.0, 0.5, 0.5326], ["N", 0.1667, 0.8333, 0.5326], ["N", 0.0, 0.0, 0.5326], ["N", 0.1667, 0.3333, 0.5326], ["N", 0.3333, 0.6667, 0.5326], ["N", 0.3333, 0.1667, 0.5326], ["N", 0.5, 0.5, 0.5326], ["N", 0.6667, 0.8333, 0.5326], ["N", 0.5, 0.0, 0.5326], ["N", 0.6667, 0.3333, 0.5326], ["N", 0.8333, 0.6667, 0.5326], ["N", 0.8333, 0.1667, 0.5326], ["Ga", 0.0, 0.5, 0.4906], ["Ga", 0.1667, 0.8333, 0.4906], ["Ga", 0.0, 0.0, 0.4906], ["Ga", 0.1667, 0.3333, 0.4906], ["Ga", 0.3333, 0.6667, 0.4906], ["Ga", 0.3333, 0.1667, 0.4906], ["Ga", 0.5, 0.5, 0.4906], ["Ga", 0.6667, 0.8333, 0.4906], ["Ga", 0.5, 0.0, 0.4906], ["Ga", 0.6667, 0.3333, 0.4906], ["Ga", 0.8333, 0.6667, 0.4906], ["Ga", 0.8333, 0.1667, 0.4906], ["N", 0.1667, 0.6667, 0.4769], ["N", 0.3333, 1.0, 0.4769], ["N", 0.1667, 0.1667, 0.4769], ["N", 0.3333, 0.5, 0.4769], ["N", 0.5, 0.8333, 0.4769], ["N", 0.5, 0.3333, 0.4769], ["N", 0.6667, 0.6667, 0.4769], ["N", 0.8333, 1.0, 0.4769], ["N", 0.6667, 0.1667, 0.4769], ["N", 0.8333, 0.5, 0.4769], ["N", 0.0, 0.8333, 0.4769], ["N", 1.0, 0.3333, 0.4769], ["Ga", 0.1667, 0.6667, 0.4349], ["Ga", 0.3333, 1.0, 0.4349], ["Ga", 0.1667, 0.1667, 0.4349], ["Ga", 0.3333, 0.5, 0.4349], ["Ga", 0.5, 0.8333, 0.4349], ["Ga", 0.5, 0.3333, 0.4349], ["Ga", 0.6667, 0.6667, 0.4349], ["Ga", 0.8333, 1.0, 0.4349], ["Ga", 0.6667, 0.1667, 0.4349], ["Ga", 0.8333, 0.5, 0.4349], ["Ga", 0.0, 0.8333, 0.4349], ["Ga", 1.0, 0.3333, 0.4349], ["N", 0.0, 0.5, 0.4212], ["N", 0.1667, 0.8333, 0.4212], ["N", 0.0, 0.0, 0.4212], ["N", 0.1667, 0.3333, 0.4212], ["N", 0.3333, 0.6667, 0.4212], ["N", 0.3333, 0.1667, 0.4212], ["N", 0.5, 0.5, 0.4212], ["N", 0.6667, 0.8333, 0.4212], ["N", 0.5, 0.0, 0.4212], ["N", 0.6667, 0.3333, 0.4212], ["N", 0.8333, 0.6667, 0.4212], ["N", 0.8333, 0.1667, 0.4212], ["Ga", 0.0, 0.5, 0.3792], ["Ga", 0.1667, 0.8333, 0.3792], ["Ga", 0.0, 0.0, 0.3792], ["Ga", 0.1667, 0.3333, 0.3792], ["Ga", 0.3333, 0.6667, 0.3792], ["Ga", 0.3333, 0.1667, 0.3792], ["Ga", 0.5, 0.5, 0.3792], ["Ga", 0.6667, 0.8333, 0.3792], ["Ga", 0.5, 0.0, 0.3792], ["Ga", 0.6667, 0.3333, 0.3792], ["Ga", 0.8333, 0.6667, 0.3792], ["Ga", 0.8333, 0.1667, 0.3792], ["N", 0.1667, 0.6667, 0.3654], ["N", 0.3333, 1.0, 0.3654], ["N", 0.1667, 0.1667, 0.3654], ["N", 0.3333, 0.5, 0.3654], ["N", 0.5, 0.8333, 0.3654], ["N", 0.5, 0.3333, 0.3654], ["N", 0.6667, 0.6667, 0.3654], ["N", 0.8333, 1.0, 0.3654], ["N", 0.6667, 0.1667, 0.3654], ["N", 0.8333, 0.5, 0.3654], ["N", 0.0, 0.8333, 0.3654], ["N", 1.0, 0.3333, 0.3654], ["H", 0.3333, 1.0, 0.3435], ["H", 0.1667, 0.1667, 0.3435], ["H", 0.3333, 0.5, 0.3435], ["H", 0.5, 0.8333, 0.3435], ["H", 0.6667, 0.6667, 0.3435], ["H", 0.6667, 0.1667, 0.3435], ["H", 0.8333, 0.5, 0.3435], ["H", 0.0, 0.8333, 0.3435], ["H", 1.0, 0.3333, 0.3435], ["Ga", 0.9995, 0.5006, 0.9984], ["Ga", 0.1668, 0.8372, 0.9994], ["Ga", 0.9997, 0.0031, 0.9973], ["Ga", 0.1674, 0.3377, 0.9978], ["Ga", 0.3313, 0.6686, 0.0004], ["Ga", 0.3344, 0.1711, 0.9998], ["Ga", 0.499, 0.5047, 0.0003], ["Ga", 0.6637, 0.8358, 0.9999], ["Ga", 0.4985, 0.0035, 0.0009], ["Ga", 0.667, 0.3376, 0.0009], ["Ga", 0.832, 0.67, 0.9998], ["Ga", 0.8321, 0.1695, 0.9985], ["N", 0.1643, 0.6688, 0.0132], ["N", 0.3321, 0.0036, 0.014], ["N", 0.1646, 0.1693, 0.0122], ["N", 0.331, 0.502, 0.0139], ["N", 0.498, 0.8353, 0.0141], ["N", 0.4996, 0.3371, 0.014], ["N", 0.6657, 0.6701, 0.0139], ["N", 0.8341, 0.003, 0.0123], ["N", 0.6671, 0.1702, 0.014], ["N", 0.8351, 0.5043, 0.0134], ["N", 0.9996, 0.8378, 0.013], ["N", 0.9999, 0.335, 0.0128], ["Ga", 0.1661, 0.6668, 0.0553], ["Ga", 0.3331, 0.0004, 0.0557], ["Ga", 0.1659, 0.167, 0.0548], ["Ga", 0.3327, 0.4998, 0.0556], ["Ga", 0.4999, 0.8334, 0.0558], ["Ga", 0.4999, 0.3337, 0.0557], ["Ga", 0.6666, 0.667, 0.0556], ["Ga", 0.8341, 0.0007, 0.0549], ["Ga", 0.6673, 0.1671, 0.0557], ["Ga", 0.8342, 0.5008, 0.0554], ["Ga", 0.0001, 0.8344, 0.0551], ["Ga", 0.0003, 0.3337, 0.0549], ["N", 0.0, 0.5, 0.0695], ["N", 0.1667, 0.8333, 0.0695], ["N", 0.0, 0.0, 0.0695], ["N", 0.1667, 0.3333, 0.0695], ["N", 0.3333, 0.6667, 0.0695], ["N", 0.3333, 0.1667, 0.0695], ["N", 0.5, 0.5, 0.0695], ["N", 0.6667, 0.8333, 0.0695], ["N", 0.5, 0.0, 0.0695], ["N", 0.6667, 0.3333, 0.0695], ["N", 0.8333, 0.6667, 0.0695], ["N", 0.8333, 0.1667, 0.0695], ["Ga", 0.0, 0.5, 0.1115], ["Ga", 0.1667, 0.8333, 0.1115], ["Ga", 0.0, 0.0, 0.1115], ["Ga", 0.1667, 0.3333, 0.1115], ["Ga", 0.3333, 0.6667, 0.1115], ["Ga", 0.3333, 0.1667, 0.1115], ["Ga", 0.5, 0.5, 0.1115], ["Ga", 0.6667, 0.8333, 0.1115], ["Ga", 0.5, 0.0, 0.1115], ["Ga", 0.6667, 0.3333, 0.1115], ["Ga", 0.8333, 0.6667, 0.1115], ["Ga", 0.8333, 0.1667, 0.1115], ["N", 0.1667, 0.6667, 0.1252], ["N", 0.3333, 1.0, 0.1252], ["N", 0.1667, 0.1667, 0.1252], ["N", 0.3333, 0.5, 0.1252], ["N", 0.5, 0.8333, 0.1252], ["N", 0.5, 0.3333, 0.1252], ["N", 0.6667, 0.6667, 0.1252], ["N", 0.8333, 1.0, 0.1252], ["N", 0.6667, 0.1667, 0.1252], ["N", 0.8333, 0.5, 0.1252], ["N", 0.0, 0.8333, 0.1252], ["N", 1.0, 0.3333, 0.1252], ["Ga", 0.1667, 0.6667, 0.1672], ["Ga", 0.3333, 1.0, 0.1672], ["Ga", 0.1667, 0.1667, 0.1672], ["Ga", 0.3333, 0.5, 0.1672], ["Ga", 0.5, 0.8333, 0.1672], ["Ga", 0.5, 0.3333, 0.1672], ["Ga", 0.6667, 0.6667, 0.1672], ["Ga", 0.8333, 1.0, 0.1672], ["Ga", 0.6667, 0.1667, 0.1672], ["Ga", 0.8333, 0.5, 0.1672], ["Ga", 0.0, 0.8333, 0.1672], ["Ga", 1.0, 0.3333, 0.1672], ["N", 0.0, 0.5, 0.1809], ["N", 0.1667, 0.8333, 0.1809], ["N", 0.0, 0.0, 0.1809], ["N", 0.1667, 0.3333, 0.1809], ["N", 0.3333, 0.6667, 0.1809], ["N", 0.3333, 0.1667, 0.1809], ["N", 0.5, 0.5, 0.1809], ["N", 0.6667, 0.8333, 0.1809], ["N", 0.5, 0.0, 0.1809], ["N", 0.6667, 0.3333, 0.1809], ["N", 0.8333, 0.6667, 0.1809], ["N", 0.8333, 0.1667, 0.1809], ["Ga", 0.0, 0.5, 0.2229], ["Ga", 0.1667, 0.8333, 0.2229], ["Ga", 0.0, 0.0, 0.2229], ["Ga", 0.1667, 0.3333, 0.2229], ["Ga", 0.3333, 0.6667, 0.2229], ["Ga", 0.3333, 0.1667, 0.2229], ["Ga", 0.5, 0.5, 0.2229], ["Ga", 0.6667, 0.8333, 0.2229], ["Ga", 0.5, 0.0, 0.2229], ["Ga", 0.6667, 0.3333, 0.2229], ["Ga", 0.8333, 0.6667, 0.2229], ["Ga", 0.8333, 0.1667, 0.2229], ["N", 0.1667, 0.6667, 0.2367], ["N", 0.3333, 1.0, 0.2367], ["N", 0.1667, 0.1667, 0.2367], ["N", 0.3333, 0.5, 0.2367], ["N", 0.5, 0.8333, 0.2367], ["N", 0.5, 0.3333, 0.2367], ["N", 0.6667, 0.6667, 0.2367], ["N", 0.8333, 1.0, 0.2367], ["N", 0.6667, 0.1667, 0.2367], ["N", 0.8333, 0.5, 0.2367], ["N", 0.0, 0.8333, 0.2367], ["N", 1.0, 0.3333, 0.2367], ["H", 0.3333, 1.0, 0.2586], ["H", 0.1667, 0.1667, 0.2586], ["H", 0.3333, 0.5, 0.2586], ["H", 0.5, 0.8333, 0.2586], ["H", 0.6667, 0.6667, 0.2586], ["H", 0.6667, 0.1667, 0.2586], ["H", 0.8333, 0.5, 0.2586], ["H", 0.0, 0.8333, 0.2586], ["H", 1.0, 0.3333, 0.2586], ["O", 0.1674, 0.819, 0.6399], ["Sc", 0.5076, 0.8292, 0.6645], ["O", 0.6634, 0.1517, 0.8012], ["O", 0.1875, 0.5255, 0.908], ["O", 0.9694, 0.7617, 0.7504], ["O", 0.4698, 0.6827, 0.908], ["O", 0.4232, 0.5085, 0.8037], ["O", 0.8374, 0.7068, 0.6423], ["O", 0.1597, 0.6277, 0.7454], ["O", 0.5144, 0.9926, 0.6411], ["O", 0.3248, 0.9719, 0.8037], ["O", 0.9983, 0.6611, 0.913], ["O", 0.7734, 0.3698, 0.8433], ["Sc", 0.1844, 0.0126, 0.9392], ["Sc", 0.8793, 0.8791, 0.7369], ["Sc", 0.5021, 0.0254, 0.8293], ["O", 0.47, 0.8351, 0.7448], ["O", 0.6724, 0.8428, 0.6424], ["Sc", 0.6023, 0.3014, 0.734], ["O", 0.8517, 0.2948, 0.6929], ["O", 0.1725, 0.3553, 0.9581], ["Sc", 0.1553, 0.6812, 0.9345], ["O", 0.3989, 0.4002, 0.907], ["O", 0.8078, 0.013, 0.7587], ["Sc", 0.9953, 0.3373, 0.6603], ["Sc", 0.4593, 0.9824, 0.7175], ["Sc", 0.4643, 0.2987, 0.6689], ["Sc", 0.6715, 0.3446, 0.8825], ["O", 0.7852, 0.7466, 0.6993], ["O", 0.665, 0.3431, 0.961], ["O", 0.2196, 0.2536, 0.7879], ["Sc", 0.4151, 0.0108, 0.8923], ["Sc", 0.6244, 0.998, 0.7713], ["O", 0.6766, 0.4956, 0.9099], ["La", 0.2811, 0.7448, 0.7934], ["O", 0.0244, 0.6358, 0.6956], ["O", 0.5126, 0.8588, 0.8025], ["Sc", 0.3357, 0.6552, 0.7234], ["O", 0.7019, 0.701, 0.7545], ["Sc", 0.6582, 0.1569, 0.6644], ["O", 0.4842, 0.1588, 0.8564], ["Sc", 0.5848, 0.5952, 0.889], ["O", 0.9994, 0.5037, 0.9583], ["Sc", 0.8135, 0.8283, 0.9398], ["O", 0.5891, 0.3915, 0.7728], ["O", 0.3257, 0.805, 0.6933], ["Sc", 0.2222, 0.3957, 0.8236], ["Sc", 0.9963, 0.4578, 0.724], ["O", 0.5095, 0.0062, 0.9616], ["Sc", 0.7941, 0.5897, 0.766], ["O", 0.9986, 0.2842, 0.74], ["Sc", 0.3555, 0.2527, 0.8755], ["Sc", 0.8396, 0.8778, 0.6655], ["O", 0.3343, 0.6614, 0.6418], ["Sc", 0.6422, 0.4069, 0.8209], ["O", 0.1744, 0.8489, 0.9597], ["O", 0.401, 0.5277, 0.7403], ["O", 0.7326, 0.0526, 0.8496], ["O", 0.6592, 0.8367, 0.9599], ["La", 0.8079, 0.5449, 0.6749], ["O", 0.8101, 0.3343, 0.9104], ["O", 0.4357, 0.8815, 0.8609], ["O", 0.3397, 0.1501, 0.6399], ["Sc", 0.1717, 0.1432, 0.715], ["Sc", 0.6596, 0.1726, 0.9388], ["O", 0.3571, 0.214, 0.7427], ["Sc", 0.1709, 0.6669, 0.6647], ["O", 0.4759, 0.4641, 0.6435], ["O", 0.0001, 0.9935, 0.9556], ["O", 0.1586, 0.3467, 0.6399], ["O", 0.654, 0.3297, 0.6445], ["O", 0.5613, 0.4328, 0.8575], ["Sc", 0.3241, 0.676, 0.8769], ["O", 0.3218, 0.8171, 0.9105], ["O", 0.228, 0.2899, 0.8551], ["Sc", 0.3204, 0.4732, 0.6662], ["O", 0.3358, 0.1758, 0.9598], ["Sc", 0.8171, 0.1247, 0.7186], ["O", 0.5937, 0.4438, 0.7032], ["O", 0.7604, 0.6002, 0.8077], ["O", 0.2454, 0.5927, 0.8347], ["O", 0.6047, 0.0046, 0.9092], ["Sc", 0.8438, 0.5277, 0.9353], ["La", 0.6148, 0.711, 0.8108], ["Sc", 0.0186, 0.1853, 0.7738], ["O", 0.5263, 0.2089, 0.9116], ["O", 0.9986, 0.5042, 0.6419], ["Sc", 0.4937, 0.8424, 0.9388], ["O", 0.4836, 0.4965, 0.9609], ["Sc", 0.1776, 0.9873, 0.657], ["O", 0.0146, 0.9969, 0.6414], ["Sc", 0.339, 0.5139, 0.9358], ["O", 0.4708, 0.6569, 0.6903], ["O", 0.255, 0.0605, 0.8987], ["Sc", 0.1253, 0.7921, 0.7251], ["Sc", 0.2561, 0.0622, 0.7724], ["O", 0.1618, 0.4925, 0.6898], ["O", 0.8296, 0.1818, 0.6404], ["O", 0.6334, 0.1315, 0.7404], ["Sc", 0.5876, 0.6134, 0.7173], ["O", 0.8146, 0.4535, 0.7373], ["O", 0.5147, 0.1699, 0.6938], ["Sc", 0.8238, 0.23, 0.8287], ["O", 0.1454, 0.9641, 0.6987], ["O", 0.7493, 0.8099, 0.8996], ["La", 0.0002, 0.3133, 0.9255], ["O", 0.3323, 0.6726, 0.9602], ["Sc", 0.5016, 0.3483, 0.939], ["Sc", 0.3998, 0.3928, 0.7685], ["O", 0.9261, 0.0345, 0.7025], ["O", 0.8234, 0.6737, 0.9601], ["O", 0.5578, 0.708, 0.8563], ["O", 0.2915, 0.9395, 0.7458], ["O", 0.289, 0.2904, 0.6866], ["O", 0.8284, 0.1808, 0.9589], ["Sc", 0.6444, 0.8997, 0.8779], ["O", 0.0064, 0.2852, 0.8088], ["O", 0.6349, 0.9949, 0.6919], ["O", 0.0718, 0.0427, 0.7534]]}, "structure_after_r2scan": {"lattice_angstrom": [[9.567, 5.524, 0.0], [-9.567, 5.524, 0.0], [0.0, 0.0, 46.599]], "sites_fractional": [["Ga", 0.996, 0.4975, 0.6017], ["Ga", 0.1647, 0.8271, 0.6003], ["Ga", 0.0003, 0.9997, 0.6017], ["Ga", 0.1642, 0.3315, 0.601], ["Ga", 0.3319, 0.6621, 0.6017], ["Ga", 0.3338, 0.1643, 0.601], ["Ga", 0.4966, 0.494, 0.6043], ["Ga", 0.6646, 0.831, 0.6027], ["Ga", 0.497, 0.9961, 0.6021], ["Ga", 0.663, 0.3314, 0.604], ["Ga", 0.833, 0.6724, 0.6034], ["Ga", 0.8291, 0.1636, 0.6014], ["N", 0.1649, 0.661, 0.5879], ["N", 0.3315, 0.9957, 0.5879], ["N", 0.1666, 0.1657, 0.5882], ["N", 0.3337, 0.4974, 0.5884], ["N", 0.4983, 0.8299, 0.5885], ["N", 0.4996, 0.3316, 0.5886], ["N", 0.662, 0.6628, 0.5895], ["N", 0.8321, 0.9975, 0.5887], ["N", 0.6629, 0.166, 0.5886], ["N", 0.8294, 0.5009, 0.59], ["N", 0.0, 0.8329, 0.5879], ["N", 0.9963, 0.3314, 0.5878], ["Ga", 0.1667, 0.6657, 0.5461], ["Ga", 0.3336, 0.9996, 0.5462], ["Ga", 0.1667, 0.1665, 0.5463], ["Ga", 0.3342, 0.4999, 0.5466], ["Ga", 0.5, 0.833, 0.5466], ["Ga", 0.5006, 0.3338, 0.5468], ["Ga", 0.6656, 0.6658, 0.5472], ["Ga", 0.8331, 0.9996, 0.5466], ["Ga", 0.6659, 0.1671, 0.5467], ["Ga", 0.8322, 0.5002, 0.5472], ["Ga", 0.9996, 0.8331, 0.5463], ["Ga", 0.9995, 0.3333, 0.5462], ["N", 0.0, 0.5, 0.5326], ["N", 0.1667, 0.8333, 0.5326], ["N", 0.0, 0.0, 0.5326], ["N", 0.1667, 0.3333, 0.5326], ["N", 0.3333, 0.6667, 0.5326], ["N", 0.3333, 0.1667, 0.5326], ["N", 0.5, 0.5, 0.5326], ["N", 0.6667, 0.8333, 0.5326], ["N", 0.5, 0.0, 0.5326], ["N", 0.6667, 0.3333, 0.5326], ["N", 0.8333, 0.6667, 0.5326], ["N", 0.8333, 0.1667, 0.5326], ["Ga", 0.0, 0.5, 0.4906], ["Ga", 0.1667, 0.8333, 0.4906], ["Ga", 0.0, 0.0, 0.4906], ["Ga", 0.1667, 0.3333, 0.4906], ["Ga", 0.3333, 0.6667, 0.4906], ["Ga", 0.3333, 0.1667, 0.4906], ["Ga", 0.5, 0.5, 0.4906], ["Ga", 0.6667, 0.8333, 0.4906], ["Ga", 0.5, 0.0, 0.4906], ["Ga", 0.6667, 0.3333, 0.4906], ["Ga", 0.8333, 0.6667, 0.4906], ["Ga", 0.8333, 0.1667, 0.4906], ["N", 0.1667, 0.6667, 0.4769], ["N", 0.3333, 1.0, 0.4769], ["N", 0.1667, 0.1667, 0.4769], ["N", 0.3333, 0.5, 0.4769], ["N", 0.5, 0.8333, 0.4769], ["N", 0.5, 0.3333, 0.4769], ["N", 0.6667, 0.6667, 0.4769], ["N", 0.8333, 1.0, 0.4769], ["N", 0.6667, 0.1667, 0.4769], ["N", 0.8333, 0.5, 0.4769], ["N", 0.0, 0.8333, 0.4769], ["N", 1.0, 0.3333, 0.4769], ["Ga", 0.1667, 0.6667, 0.4349], ["Ga", 0.3333, 1.0, 0.4349], ["Ga", 0.1667, 0.1667, 0.4349], ["Ga", 0.3333, 0.5, 0.4349], ["Ga", 0.5, 0.8333, 0.4349], ["Ga", 0.5, 0.3333, 0.4349], ["Ga", 0.6667, 0.6667, 0.4349], ["Ga", 0.8333, 1.0, 0.4349], ["Ga", 0.6667, 0.1667, 0.4349], ["Ga", 0.8333, 0.5, 0.4349], ["Ga", 0.0, 0.8333, 0.4349], ["Ga", 1.0, 0.3333, 0.4349], ["N", 0.0, 0.5, 0.4212], ["N", 0.1667, 0.8333, 0.4212], ["N", 0.0, 0.0, 0.4212], ["N", 0.1667, 0.3333, 0.4212], ["N", 0.3333, 0.6667, 0.4212], ["N", 0.3333, 0.1667, 0.4212], ["N", 0.5, 0.5, 0.4212], ["N", 0.6667, 0.8333, 0.4212], ["N", 0.5, 0.0, 0.4212], ["N", 0.6667, 0.3333, 0.4212], ["N", 0.8333, 0.6667, 0.4212], ["N", 0.8333, 0.1667, 0.4212], ["Ga", 0.0, 0.5, 0.3792], ["Ga", 0.1667, 0.8333, 0.3792], ["Ga", 0.0, 0.0, 0.3792], ["Ga", 0.1667, 0.3333, 0.3792], ["Ga", 0.3333, 0.6667, 0.3792], ["Ga", 0.3333, 0.1667, 0.3792], ["Ga", 0.5, 0.5, 0.3792], ["Ga", 0.6667, 0.8333, 0.3792], ["Ga", 0.5, 0.0, 0.3792], ["Ga", 0.6667, 0.3333, 0.3792], ["Ga", 0.8333, 0.6667, 0.3792], ["Ga", 0.8333, 0.1667, 0.3792], ["N", 0.1667, 0.6667, 0.3654], ["N", 0.3333, 1.0, 0.3654], ["N", 0.1667, 0.1667, 0.3654], ["N", 0.3333, 0.5, 0.3654], ["N", 0.5, 0.8333, 0.3654], ["N", 0.5, 0.3333, 0.3654], ["N", 0.6667, 0.6667, 0.3654], ["N", 0.8333, 1.0, 0.3654], ["N", 0.6667, 0.1667, 0.3654], ["N", 0.8333, 0.5, 0.3654], ["N", 0.0, 0.8333, 0.3654], ["N", 1.0, 0.3333, 0.3654], ["H", 0.3333, 1.0, 0.3435], ["H", 0.1667, 0.1667, 0.3435], ["H", 0.3333, 0.5, 0.3435], ["H", 0.5, 0.8333, 0.3435], ["H", 0.6667, 0.6667, 0.3435], ["H", 0.6667, 0.1667, 0.3435], ["H", 0.8333, 0.5, 0.3435], ["H", 0.0, 0.8333, 0.3435], ["H", 1.0, 0.3333, 0.3435], ["Ga", 0.0024, 0.5015, 0.9989], ["Ga", 0.1696, 0.837, 0.0002], ["Ga", 0.0017, 0.0022, 0.9979], ["Ga", 0.1692, 0.3376, 0.9984], ["Ga", 0.334, 0.6693, 0.0007], ["Ga", 0.3365, 0.1711, 0.0003], ["Ga", 0.5015, 0.5046, 0.0009], ["Ga", 0.6667, 0.8361, 0.0003], ["Ga", 0.5013, 0.0044, 0.0009], ["Ga", 0.6691, 0.3372, 0.0011], ["Ga", 0.8339, 0.6696, 0.0008], ["Ga", 0.8349, 0.1701, 0.9986], ["N", 0.167, 0.6689, 0.0136], ["N", 0.3351, 0.0042, 0.0142], ["N", 0.1667, 0.1691, 0.0124], ["N", 0.3334, 0.5024, 0.014], ["N", 0.501, 0.8363, 0.0141], ["N", 0.5019, 0.3371, 0.0142], ["N", 0.6676, 0.6704, 0.0143], ["N", 0.8366, 0.0036, 0.0125], ["N", 0.6699, 0.1705, 0.014], ["N", 0.8371, 0.5037, 0.0136], ["N", 0.0022, 0.8375, 0.0134], ["N", 0.0021, 0.3355, 0.013], ["Ga", 0.1664, 0.6667, 0.0555], ["Ga", 0.3336, 0.0006, 0.0558], ["Ga", 0.1661, 0.167, 0.0549], ["Ga", 0.3328, 0.4999, 0.0556], ["Ga", 0.5001, 0.8336, 0.0558], ["Ga", 0.5001, 0.3337, 0.0558], ["Ga", 0.6667, 0.6671, 0.0559], ["Ga", 0.8343, 0.0009, 0.055], ["Ga", 0.6675, 0.1671, 0.0556], ["Ga", 0.8343, 0.5006, 0.0555], ["Ga", 0.0005, 0.8344, 0.0553], ["Ga", 0.0004, 0.3336, 0.055], ["N", 0.0, 0.5, 0.0695], ["N", 0.1667, 0.8333, 0.0695], ["N", 0.0, 0.0, 0.0695], ["N", 0.1667, 0.3333, 0.0695], ["N", 0.3333, 0.6667, 0.0695], ["N", 0.3333, 0.1667, 0.0695], ["N", 0.5, 0.5, 0.0695], ["N", 0.6667, 0.8333, 0.0695], ["N", 0.5, 0.0, 0.0695], ["N", 0.6667, 0.3333, 0.0695], ["N", 0.8333, 0.6667, 0.0695], ["N", 0.8333, 0.1667, 0.0695], ["Ga", 0.0, 0.5, 0.1115], ["Ga", 0.1667, 0.8333, 0.1115], ["Ga", 0.0, 0.0, 0.1115], ["Ga", 0.1667, 0.3333, 0.1115], ["Ga", 0.3333, 0.6667, 0.1115], ["Ga", 0.3333, 0.1667, 0.1115], ["Ga", 0.5, 0.5, 0.1115], ["Ga", 0.6667, 0.8333, 0.1115], ["Ga", 0.5, 0.0, 0.1115], ["Ga", 0.6667, 0.3333, 0.1115], ["Ga", 0.8333, 0.6667, 0.1115], ["Ga", 0.8333, 0.1667, 0.1115], ["N", 0.1667, 0.6667, 0.1252], ["N", 0.3333, 1.0, 0.1252], ["N", 0.1667, 0.1667, 0.1252], ["N", 0.3333, 0.5, 0.1252], ["N", 0.5, 0.8333, 0.1252], ["N", 0.5, 0.3333, 0.1252], ["N", 0.6667, 0.6667, 0.1252], ["N", 0.8333, 1.0, 0.1252], ["N", 0.6667, 0.1667, 0.1252], ["N", 0.8333, 0.5, 0.1252], ["N", 0.0, 0.8333, 0.1252], ["N", 1.0, 0.3333, 0.1252], ["Ga", 0.1667, 0.6667, 0.1672], ["Ga", 0.3333, 1.0, 0.1672], ["Ga", 0.1667, 0.1667, 0.1672], ["Ga", 0.3333, 0.5, 0.1672], ["Ga", 0.5, 0.8333, 0.1672], ["Ga", 0.5, 0.3333, 0.1672], ["Ga", 0.6667, 0.6667, 0.1672], ["Ga", 0.8333, 1.0, 0.1672], ["Ga", 0.6667, 0.1667, 0.1672], ["Ga", 0.8333, 0.5, 0.1672], ["Ga", 0.0, 0.8333, 0.1672], ["Ga", 1.0, 0.3333, 0.1672], ["N", 0.0, 0.5, 0.1809], ["N", 0.1667, 0.8333, 0.1809], ["N", 0.0, 0.0, 0.1809], ["N", 0.1667, 0.3333, 0.1809], ["N", 0.3333, 0.6667, 0.1809], ["N", 0.3333, 0.1667, 0.1809], ["N", 0.5, 0.5, 0.1809], ["N", 0.6667, 0.8333, 0.1809], ["N", 0.5, 0.0, 0.1809], ["N", 0.6667, 0.3333, 0.1809], ["N", 0.8333, 0.6667, 0.1809], ["N", 0.8333, 0.1667, 0.1809], ["Ga", 0.0, 0.5, 0.2229], ["Ga", 0.1667, 0.8333, 0.2229], ["Ga", 0.0, 0.0, 0.2229], ["Ga", 0.1667, 0.3333, 0.2229], ["Ga", 0.3333, 0.6667, 0.2229], ["Ga", 0.3333, 0.1667, 0.2229], ["Ga", 0.5, 0.5, 0.2229], ["Ga", 0.6667, 0.8333, 0.2229], ["Ga", 0.5, 0.0, 0.2229], ["Ga", 0.6667, 0.3333, 0.2229], ["Ga", 0.8333, 0.6667, 0.2229], ["Ga", 0.8333, 0.1667, 0.2229], ["N", 0.1667, 0.6667, 0.2367], ["N", 0.3333, 1.0, 0.2367], ["N", 0.1667, 0.1667, 0.2367], ["N", 0.3333, 0.5, 0.2367], ["N", 0.5, 0.8333, 0.2367], ["N", 0.5, 0.3333, 0.2367], ["N", 0.6667, 0.6667, 0.2367], ["N", 0.8333, 1.0, 0.2367], ["N", 0.6667, 0.1667, 0.2367], ["N", 0.8333, 0.5, 0.2367], ["N", 0.0, 0.8333, 0.2367], ["N", 1.0, 0.3333, 0.2367], ["H", 0.3333, 1.0, 0.2586], ["H", 0.1667, 0.1667, 0.2586], ["H", 0.3333, 0.5, 0.2586], ["H", 0.5, 0.8333, 0.2586], ["H", 0.6667, 0.6667, 0.2586], ["H", 0.6667, 0.1667, 0.2586], ["H", 0.8333, 0.5, 0.2586], ["H", 0.0, 0.8333, 0.2586], ["H", 1.0, 0.3333, 0.2586], ["O", 0.1627, 0.8136, 0.6402], ["Sc", 0.5021, 0.8235, 0.6649], ["O", 0.6469, 0.1293, 0.8024], ["O", 0.1958, 0.5315, 0.9083], ["O", 0.9623, 0.7542, 0.7514], ["O", 0.4759, 0.6829, 0.9099], ["O", 0.4333, 0.4465, 0.8086], ["O", 0.8356, 0.7041, 0.6426], ["O", 0.1517, 0.6193, 0.7452], ["O", 0.5088, 0.9867, 0.6414], ["O", 0.2977, 0.9554, 0.804], ["O", 0.0041, 0.6734, 0.9152], ["O", 0.7573, 0.361, 0.842], ["Sc", 0.1882, 0.0102, 0.9402], ["Sc", 0.8689, 0.8691, 0.7372], ["Sc", 0.4745, 0.0151, 0.8276], ["O", 0.4637, 0.8283, 0.7441], ["O", 0.6679, 0.838, 0.6428], ["Sc", 0.6073, 0.2966, 0.7335], ["O", 0.8424, 0.2888, 0.6928], ["O", 0.1756, 0.3563, 0.9587], ["Sc", 0.1623, 0.6848, 0.9347], ["O", 0.4019, 0.4003, 0.9083], ["O", 0.7998, 0.0048, 0.7582], ["Sc", 0.9901, 0.3321, 0.6607], ["Sc", 0.4509, 0.9757, 0.7176], ["Sc", 0.4589, 0.2932, 0.6695], ["Sc", 0.6824, 0.3563, 0.8828], ["O", 0.7767, 0.7395, 0.6997], ["O", 0.6681, 0.3423, 0.9613], ["O", 0.2059, 0.2433, 0.7866], ["Sc", 0.4208, 0.0128, 0.892], ["Sc", 0.6147, 0.9847, 0.7714], ["O", 0.6835, 0.5018, 0.9115], ["La", 0.2599, 0.7299, 0.7924], ["O", 0.018, 0.6277, 0.6955], ["O", 0.4928, 0.8477, 0.8022], ["Sc", 0.3306, 0.6486, 0.7238], ["O", 0.694, 0.6938, 0.7548], ["Sc", 0.6532, 0.1515, 0.6644], ["O", 0.4634, 0.15, 0.855], ["Sc", 0.5882, 0.594, 0.8902], ["O", 0.0065, 0.5092, 0.9589], ["Sc", 0.8177, 0.8251, 0.9402], ["O", 0.5867, 0.3816, 0.7711], ["O", 0.3191, 0.7977, 0.6935], ["Sc", 0.2158, 0.3702, 0.8224], ["Sc", 0.9898, 0.4497, 0.7237], ["O", 0.5169, 0.0098, 0.9617], ["Sc", 0.7837, 0.5823, 0.7673], ["O", 0.9892, 0.2753, 0.7394], ["Sc", 0.357, 0.249, 0.8764], ["Sc", 0.8354, 0.8735, 0.6659], ["O", 0.3305, 0.6563, 0.642], ["Sc", 0.6157, 0.4015, 0.8213], ["O", 0.1849, 0.8506, 0.9608], ["O", 0.3996, 0.5276, 0.7441], ["O", 0.7645, 0.0651, 0.8532], ["O", 0.6658, 0.8375, 0.9604], ["La", 0.8023, 0.5395, 0.6748], ["O", 0.8183, 0.3436, 0.9111], ["O", 0.4432, 0.8858, 0.8609], ["O", 0.3346, 0.1444, 0.6404], ["Sc", 0.1583, 0.1336, 0.7148], ["Sc", 0.6661, 0.1751, 0.9384], ["O", 0.3412, 0.1984, 0.7425], ["Sc", 0.1658, 0.661, 0.6648], ["O", 0.4711, 0.459, 0.6437], ["O", 0.003, 0.9874, 0.9567], ["O", 0.1534, 0.3427, 0.64], ["O", 0.6494, 0.3248, 0.6448], ["O", 0.562, 0.4332, 0.8607], ["Sc", 0.3441, 0.6831, 0.8791], ["O", 0.3309, 0.8181, 0.9104], ["O", 0.2218, 0.2783, 0.8562], ["Sc", 0.3149, 0.4672, 0.6663], ["O", 0.3397, 0.175, 0.9604], ["Sc", 0.8077, 0.1161, 0.7186], ["O", 0.589, 0.4375, 0.7038], ["O", 0.7413, 0.5931, 0.8084], ["O", 0.2662, 0.5798, 0.8271], ["O", 0.6107, 0.0063, 0.9095], ["Sc", 0.8498, 0.5313, 0.9365], ["La", 0.5677, 0.6792, 0.8114], ["Sc", 0.0044, 0.1745, 0.7734], ["O", 0.5357, 0.2142, 0.9103], ["O", 0.9942, 0.4989, 0.642], ["Sc", 0.502, 0.8449, 0.9394], ["O", 0.4879, 0.4954, 0.9616], ["Sc", 0.172, 0.9808, 0.6572], ["O", 0.0108, 0.994, 0.6417], ["Sc", 0.3435, 0.513, 0.937], ["O", 0.4622, 0.6476, 0.6911], ["O", 0.2622, 0.0612, 0.9004], ["Sc", 0.1152, 0.7828, 0.7251], ["Sc", 0.2365, 0.0451, 0.7716], ["O", 0.1549, 0.4851, 0.69], ["O", 0.8254, 0.1769, 0.6406], ["O", 0.6274, 0.122, 0.741], ["Sc", 0.5811, 0.6058, 0.7178], ["O", 0.813, 0.4486, 0.7379], ["O", 0.5097, 0.164, 0.694], ["Sc", 0.8137, 0.2228, 0.8283], ["O", 0.133, 0.9536, 0.6988], ["O", 0.7518, 0.8091, 0.9001], ["La", 0.0064, 0.3184, 0.9254], ["O", 0.3382, 0.6757, 0.9608], ["Sc", 0.5044, 0.347, 0.9394], ["Sc", 0.3925, 0.3725, 0.7675], ["O", 0.9186, 0.0272, 0.7024], ["O", 0.824, 0.6719, 0.9615], ["O", 0.55, 0.7064, 0.858], ["O", 0.2823, 0.9286, 0.7457], ["O", 0.2846, 0.286, 0.6875], ["O", 0.8339, 0.1844, 0.959], ["Sc", 0.6586, 0.9074, 0.8782], ["O", 0.9957, 0.2726, 0.8086], ["O", 0.6276, 0.9884, 0.6921], ["O", 0.0592, 0.032, 0.7531]]}, "definitions": "The barrier for holes is the channel's valence edge less the insulator's, and that for electrons is the insulator's conduction edge less the channel's. By our own rule, the glass's valence edge passes over one filled level for every 20 anions, which in oxides usually puts it 0.2 to 0.7 eV under the highest, and with nitrogen can put it further. Its conduction edge passes over up to as many empty levels that are spread over fewer than ten atoms.", "run_times": ["r²SCAN and HSE06 on the channel's crystal (4 atoms): 11 s on 16 vCPUs (Intel Xeon).", "melt, quench and vibrations of the glass with PET-MAD, 6 runs (105 atoms): 1,519 to 2,033 s each on 4 vCPUs (AMD EPYC).", "r²SCAN relaxation of the glass in the DFT code, 6 runs (105 atoms): 124 to 227 s each on 16 vCPUs (AMD EPYC).", "levels of the glass in the DFT code, once with HSE06 and twice with dielectric-dependent PBE0, 6 runs (105 atoms): 222 to 394 s each on 16 vCPUs (AMD EPYC).", "melt and quench of the insulator on the channel with PET-MAD, 10 runs (287 atoms): 1,074 to 1,671 s each on 16 vCPUs (AMD EPYC, Intel Xeon).", "r²SCAN relaxation of the stack in the DFT code, 10 runs (377 atoms): 368 to 923 s each on 16 vCPUs (Intel Xeon)."]}